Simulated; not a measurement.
{"formula": "TiFe", "space_group": "Pm-3m", "property": "the elastic constants, and the bulk, shear and Young's moduli", "method": {"name": "small strains, starting from the crystal as relaxed in vdW-DF-cx", "program": "VASP 6.6.1", "run_in": "vdW-DF-cx", "as_run": ["VASP strained the relaxed crystal, in vdW-DF-cx."], "in_general": "The cell is strained slightly along each independent direction, its atoms are relaxed, and the elastic constants are read from the stresses, in the ground state's own method and magnetic order. The moduli are Hill's means for a dense polycrystal at 0 K. They say how a perfect crystal gives at first, and nothing of when it yields or breaks. Our DFT code, VASP or ABINIT gives the forces and stresses, and our own scripts fit the constants to them. Outside our DFT code they also relax the atoms, and they correct VASP's stress for its cutoff."}, "notes": ["VASP strained the relaxed crystal, in vdW-DF-cx."], "structure": {"cell": {"a": 2.919}, "sites": [["Ti", "1a", 0, 0, 0], ["Fe", "1b", 0.5, 0.5, 0.5]], "relaxed_in": "vdW-DF-cx", "starting_structure": "a measured one from the Crystallography Open Database"}, "values": {"bulk_modulus_in_GPa": 209, "shear_modulus_in_GPa": 103, "Young's_modulus_in_GPa": 266}, "notes_on_the_results": {"notes": ["Elastic constants in GPa (atoms relaxed under strains of about 2%): C₁₁ = 414, C₁₂ = 106, C₄₄ = 78.6.", "A polycrystal, by Hill's mean: bulk modulus 209 GPa, shear modulus 103 GPa, Young's modulus 266 GPa, Poisson's ratio 0.29."]}, "run_times": {"this_calculation": ["The learned potential PET-OMat, finite-difference Hessian to precondition DFT's relaxation, 2 runs (2 atoms): 1 s each on 4 vCPUs (AMD EPYC).", "VASP, vdW-DF-cx relaxation in a fixed cell for the elastic constants, 2 runs (2 atoms, 28×28×28 k-mesh, 1 step): 5.0 min each on 16 vCPUs (AMD EPYC).", "Together these used 2.7 vCPU-hours."]}}